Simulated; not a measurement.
{"formula": "La2Rh4Sn3", "space_group": "Cmce", "property": "orbital make-up of the electronic states", "method": {"name": "r²SCAN, with Löwdin's projections of the states", "program": "our DFT code", "known_error": "In our tests on 61 crystals, our DFT code and VASP agreed within 0.05 eV on a centre and 1 point on a share nine times in ten, but another choice of orbitals often changes a share by 10 to 60% of itself, and typically moves a centre by 0.1 eV, or by 0.3 for an early metal's d and 0.7 for a metal's p."}, "notes": ["Our DFT code projects the states on free atoms' orbitals, made orthogonal by Löwdin's method, and our own script averages over energy, so counts and shares are approximate.", "A shell's centre is the mean energy of the middle 80% of its filled states, over all its element's atoms, and its marks are the means around their 10% and 90% points. Its count includes its share of the bonds, so a formally empty shell has one too.", "Energies are from the Fermi level, and states are counted down to −12 eV, or −17 for La 5d, Sn 5s and Sn 5p. A shell may have gaps between its marks, so its centre is a mean and needn't be a level. Weight in a distant band can pull a mark far out, and the centre too.", "Densities of states are of both spins, and are converged to about 5%, except beside narrow peaks and in dips. Those at the Fermi level are averaged over about 0.1 eV, so beside a steep edge they take in its tail.", "The rest of the states lies in shells that aren't named, such as most elements' outer s, or in no orbital, as between the atoms. Most metals' empty p shells aren't projected on, so their neighbours' counts and shares take in part of that weight.", "The d shell of La is wide enough to take in part of the neighbours' states, so its weight in the filled states and at the Fermi level can be too high.", "The f shell of La is empty in the free atom, so its count is mixed in from other states, and its weight in the filled states and at the Fermi level depends much on the projection.", "These states are calculated without spin–orbit coupling, which would split Sn 5p."], "structure": {"cell": {"a": 6.127, "b": 16.595, "c": 7.303}, "sites": [["La", "8f", 0, 0.1042, 0.4274], ["Rh", "8e", 0.25, 0.4255, 0.25], ["Rh", "8f", 0, 0.1719, 0.0229], ["Sn", "4a", 0, 0, 0], ["Sn", "8e", 0.25, 0.2643, 0.25]], "relaxed_in": "r²SCAN", "starting_structure": "a calculated one from the Open Quantum Materials Database"}, "values": {"filled_shells": {"La 5d": {"electrons_per_atom": 2.1, "centre_eV": -2.76, "lower_mark_eV": -6.5, "upper_mark_eV": -0.6}, "La 4f": {"electrons_per_atom": 0.2, "centre_eV": -1.98, "lower_mark_eV": -3.9, "upper_mark_eV": -0.4}, "Rh 4d": {"electrons_per_atom": 8.4, "centre_eV": -2.49, "lower_mark_eV": -4.1, "upper_mark_eV": -1.2}, "Sn 5s": {"electrons_per_atom": 1.3, "centre_eV": -8.07, "lower_mark_eV": -9.6, "upper_mark_eV": -3.9}, "Sn 5p": {"electrons_per_atom": 2.6, "centre_eV": -3.3, "lower_mark_eV": -5.8, "upper_mark_eV": -0.8}}, "states_at_the_fermi_level_per_eV_per_atom": 0.56, "mean_states_per_eV_per_atom_in_ranges_from_the_fermi_level": {"−1.5 to 0 eV": 0.6, "−0.3 to 0 eV": 0.47, "0 to 0.3 eV": 0.54, "0 to 1.5 eV": 0.5}, "shares_at_the_fermi_level_percent": {"Rh 4d": 39, "Sn 5p": 26, "La 5d": 21, "La 4f": 3, "Sn 5s": 3, "the rest": 9}, "states_at_the_fermi_level_per_eV_per_atom_of_its_element": {"La 5d": 0.52, "La 4f": 0.08, "Rh 4d": 0.49, "Sn 5s": 0.043, "Sn 5p": 0.43}}, "ground_state": {"method": "r²SCAN", "program": "our DFT code", "energy_above_hull_meV_per_atom": 1, "magnetic_order": "none"}, "notes_on_the_results": {"notes": ["Within 1.5 eV of the Fermi level the density of states, per eV and atom and averaged over about 0.1 eV, is highest (1.40) at the lower end of that range. Within 1.5 eV of the Fermi level it is lowest (0.32) at +0.90 eV."]}, "run_times": {"this_property": ["Our DFT code, r²SCAN single point with density of states (18 atoms, 180 k-points, 1,296-point k-mesh for the density of states): 77 s on 16 vCPUs (AMD EPYC)."]}}